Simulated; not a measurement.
{"formula": "LaCeO2Cl2", "space_group": "P4mm", "property": "refractive index and optical absorption", "method": {"name": "r²SCAN+U by independent particles, moved to HSE06's gap, without excitons, local fields, phonons or spin–orbit coupling", "program": "dft", "known_error": "We have no test on magnets, and in our tests on 54 other crystals with direct gaps over 1.2 eV, it missed the refractive index measured below the gap by 3% on average."}, "notes": ["Spin–orbit coupling, which is left out, splits a partly filled f shell, and may change the gap and this spectrum markedly.", "The onsets share the error of HSE06's gap. We have no test on such magnets, and in our tests on 44 magnetic insulators of 3d metals HSE06 missed the measured gap by 0.7 eV on average.", "The remaining notes are on the crystal's structure and ground state.", "In our tests on UO₂, CeO₂ and CeF₃, the gap in r²SCAN+U was about 1 to 3 eV too narrow (against the measured gaps in Chen and Kaltsoyannis, J. Phys. Chem. C 126, 11426, 2022; Lukens et al., Chemical Science, 2023; and Itoh et al., Journal of Luminescence, 2009).", "r²SCAN+U can choose the wrong magnetic order, or give one to a crystal that really has none."], "caution": "The crystal's structure or ground state is in some doubt; see the notes after the results.", "structure": {"cell": {"a": 4.099, "c": 6.923}, "sites": [["La", "1a", 0, 0, 0], ["Ce", "1b", 0.5, 0.5, 0.3481], ["O", "2c", 0.5, 0, 0.1768], ["Cl", "1a", 0, 0, 0.5429], ["Cl", "1b", 0.5, 0.5, 0.8064]], "relaxed_in": "r²SCAN+U (U = 1 eV on Ce)", "starting_structure": "a calculated one from the Open Quantum Materials Database"}, "values": {"refractive_index_at_long_wavelengths": 1.92, "electronic_permittivity": 3.69, "refractive_index_at_589_nm": 1.95, "refractive_index_at_589_nm_by_polarisation": {"across c": 1.96, "along c": 1.93}, "birefringence_at_long_wavelengths": 0.031, "birefringence_at_589_nm": 0.032, "abbe_number": 51, "onset_of_direct_absorption_at_1_per_μm_eV": 4.96, "onset_above_band_gap_eV": 1.51, "onset_of_direct_absorption_at_10_per_μm_eV": 7.03, "direct_absorption_at_589_nm_per_μm": 0, "efficiency_of_an_ideal_solar_cell_0.5_μm_thick_by_direct_absorption_percent": 0.0}, "ground_state": {"method": "r²SCAN+U", "program": "dft", "energy_above_hull_meV_per_atom": 1, "magnetic_order": "ferromagnetic", "kind_of_order_is_decided_in_this_method": false}, "notes_on_the_results": {"notes": ["Every transition is moved up by 1.97 eV, which makes the least direct gap 3.48 eV, as in HSE06. The band gap in HSE06 is 3.45 eV, and without phonons nothing is absorbed between the two.", "The transition across r²SCAN+U's least direct gap, at Γ, is forbidden or nearly so: its Kane energy 2|p|²/m is under 0.01 eV. No transition at that point up to 3.0 eV higher has a mean Kane energy of 1 eV.", "Direct absorption that is under 1 per μm, but can still matter in a thick piece, begins at the least direct gap of 3.48 eV.", "Some polarisation reaches 1 per μm at 4.53 eV, and each has done so by 5.22 eV. But they don't all reach it at once until 5.66 eV. By axis, it is first reached at 4.95 eV across c and 5.22 eV along c.", "The shift exceeds the gap that it corrects, so the strength of the absorption near the edge is uncertain. Where that absorption is strong, the index is uncertain too, even at long wavelengths. In a magnet one shift for all transitions is crude, and those within an ion's own shell, which colour many such crystals, are missing. Its magnetic order, with its orbitals, has less symmetry than the given structure, and so adds to any difference between polarisations. Domains, or warmth, would average that part out. r²SCAN+U misplaces the f levels of La and Ce, so the transitions from or to them are unreliable.", "The remaining notes are on the crystal's structure and ground state.", "The magnetic order is undecided, since the lowest states are too close to rank with confidence.", "The gap depends on the order: in r²SCAN+U and on the same k-points, another state, with opposed spins and no net moment, has a gap that is 0.15 eV wider."]}, "run_times": {"this_property": ["HSE06 single point with band energies (6 atoms, 75 k-points, bands at 8 k-points, spin-polarised): 92 s on 16 vCPUs (AMD EPYC).", "r²SCAN+U single point with independent-particle optics, 2 runs (6 atoms, 336 k-points, spin-polarised): 1.7 min (1 k-point for the optics, 35 empty bands) and 12 min (48 empty bands, k·p interpolation between the k-points) on 4 vCPUs (Intel Xeon).", "Together these used 81 vCPU-minutes."]}}